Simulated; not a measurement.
{"formula": "Cu3GaTe4", "space_group": "Pmn2_1", "property": "electric field gradients and quadrupole couplings", "method": {"name": "r²SCAN+rVV10", "program": "dft", "known_error": "In our tests on 74 crystals, 83 quadrupole couplings of various elements lay typically 10% from the measured ones, and within 25% four times in five, though small ones can be far off."}, "notes": ["The gradients are for atoms at rest. Vzz is the tensor's principal value of largest size. A coupling is the size of eQVzz/h, for the isotope's tabulated quadrupole moment Q (Stone, IAEA, INDC(NDS)-0833, 2021). A site's number counts its element's sites in the structure's order.", "Spin–orbit coupling is left out, which can move the gradients at and beside Te. In our tests it moved some heavy elements' by next to nothing, and Bi's in Bi₂Se₃ by over half."], "caution": "Some of these results are doubtful; see the notes after them.", "structure": {"cell": {"a": 8.207, "b": 7.154, "c": 6.976}, "sites": [["Cu", "2a", 0, 0.1659, 0], ["Cu", "4b", 0.2492, 0.6665, 0.0011], ["Ga", "2a", 0, 0.8366, 0.4982], ["Te", "2a", 0, 0.179, 0.3609], ["Te", "2a", 0, 0.8354, 0.8761], ["Te", "4b", 0.2433, 0.3383, 0.8626]], "relaxed_in": "r²SCAN+rVV10", "starting_structure": "a calculated one from the Alexandria database"}, "values": {"sites": {"Cu1": {"Vzz_1e21_V_per_m2": -1.47, "asymmetry": 0.13, "Vzz_axis": "towards a neighbouring Te", "isotope": "63Cu", "quadrupole_coupling_size_MHz": 7.81, "highest_NQR_line_MHz": 3.91}, "Cu2": {"Vzz_1e21_V_per_m2": -1.76, "asymmetry": 0.5, "Vzz_axis": "towards a neighbouring Te", "isotope": "63Cu", "quadrupole_coupling_size_MHz": 9.35, "highest_NQR_line_MHz": 4.86}, "Ga": {"Vzz_1e21_V_per_m2": -0.39, "asymmetry": 0.0, "isotope": "69Ga", "quadrupole_coupling_size_MHz": 1.61, "highest_NQR_line_MHz": 0.807}, "Te1": {"Vzz_1e21_V_per_m2": 18.1, "asymmetry": 0.9}, "Te2": {"Vzz_1e21_V_per_m2": 17.7, "asymmetry": 0.08}, "Te3": {"Vzz_1e21_V_per_m2": 19.4, "asymmetry": 0.57}}}, "ground_state": {"method": "r²SCAN+rVV10", "program": "dft", "energy_above_hull_meV_per_atom": 18, "magnetic_order": "none"}, "notes_on_the_results": {"notes": ["By Löwdin's projections, Cu1's d orbitals hold 9.74 electrons, and dxy + dx²−y² − (dxz + dyz)/2 − dz² is −0.01, with z along the axis of Vzz; Cu2's d orbitals hold 9.74 electrons, and dxy + dx²−y² − (dxz + dyz)/2 − dz² is −0.01, with z along the axis of Vzz. These counts move charge from anions to cations, so they compare only between sites with like neighbours, and to about 0.03 electron. A positive imbalance makes Vzz more positive, but uneven p orbitals, which aren't counted, often outweigh it.", "At Ga, Te1, Te2 and Te3, a coarser mesh of k-points may change the gradient by up to a quarter, or by 0.04 × 10²¹ V/m² where it is small.", "Where the asymmetry is near 1, Vzz's sign and axis say little."]}, "run_times": {"this_property": ["r²SCAN+rVV10 single point with electric field gradients, 2 runs (16 atoms): 35 s (216 k-points) and 50 s (490 k-points) on 16 vCPUs (AMD EPYC).", "r²SCAN+rVV10 single point (16 atoms, 216 k-points): 49 s on 16 vCPUs (AMD EPYC).", "Together these used 36 vCPU-minutes."]}}